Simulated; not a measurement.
{"formula": "BaTiO3", "space_group": "P6_3/mmc", "property": "point defect", "of": {"defect": "Co on Ti's site", "site": ["Ti", "4f", "1/3", "2/3", 0.6537]}, "method": {"name": "r²SCAN supercell at one k-point, searched from several starting structures in PBEsol, corrected for its size, and set against HSE06's band edges", "program": "VASP 6.6.1, with our DFT code for the band edges and the permittivity, and pydefect 0.10.1 for the correction", "known_error": "Twenty-nine levels of Ti to Cu, nearly all in tetrahedral semiconductors, were 0.2 eV from measured ones on average, but both in gaps of over 3.5 eV were 0.8 too high; formation energies were 0.5 eV off for Schottky and Frenkel pairs, nearly all in halides, and a like calculation of neutral oxygen vacancies was 0.8 eV off."}, "notes": ["Only the nearest neighbours are listed, so longer bonds may be left out.", "The remaining notes are on the crystal's structure and ground state.", "The crystal lies 8 meV per atom above another structure of this formula, a measured one (COD 9016624) in space group R3m.", "A real form can lie above another if it is made at high pressure or temperature. DFT can also misrank two forms, as r²SCAN puts rutile above anatase, and hcp Co above bcc.", "The gap in r²SCAN is typically 20 to 30% too narrow, by our tests."], "caution": "Some of these results are doubtful; see the notes after them.", "structure": {"cell": {"a": 5.727, "c": 13.954}, "sites": [["Ba", "2b", 0, 0, 0.25], ["Ba", "4f", "1/3", "2/3", 0.097], ["Ti", "2a", 0, 0, 0], ["Ti", "4f", "1/3", "2/3", 0.6537], ["O", "6h", 0.5179, 0.0358, 0.25], ["O", "12k", 0.1652, 0.3304, 0.5806]], "relaxed_in": "r²SCAN", "starting_structure": "a measured one from the Crystallography Open Database"}, "values": {"stable_charges": null, "transition_levels": null, "formation_energy_with_fermi_level_at_valence_band_top_eV": null, "formation_energy_with_fermi_level_in_mid_gap_eV": null}, "ground_state": {"method": "r²SCAN", "program": "our DFT code", "energy_above_hull_meV_per_atom": 8, "magnetic_order": "none"}, "notes_on_the_results": {"notes": ["By its imaginary polar vibration the perfect crystal would distort at 0 K, and these numbers are for the undistorted form.", "Charges from +1 to −3 were calculated, in a supercell of 90 atoms whose images lie 9.9 Å apart. There, at one mean-value k-point, away from Γ, VASP relaxed 27 defect structures with PBEsol, and then, with r²SCAN, the best at each charge that the defect held. A relaxation stops, often at its first step in the second functional, once it is predicted to gain under 4 meV more in the first or 8 meV in the second, and that gain is counted. One that runs out of steps may have up to 50 meV left. The size correction (after Kumagai and Oba) uses a static permittivity taken as 121 to over 200 by axis. In our DFT code's perturbation theory with r²SCAN a polar vibration is imaginary, at 123i cm⁻¹, so the crystal has no static permittivity of its own, and that vibration is taken as real and very soft. Of two sites it is on the one that is lowest at a charge of −1, by 0.50 eV in PBEsol. Its other charges were started only there, and on another site its levels may differ.", "The band edges are HSE06's, by our DFT code, 3.3 eV apart. Aligned by the mean electrostatic potential, HSE06's valence-band top lies 0.72 eV below r²SCAN's, and its conduction-band bottom 0.40 eV above r²SCAN's, whose gap is 2.19 eV with the supercell's settings. Unless it is said below, a deep level stays put while those edges move, so its depth changes by that edge's shift.", "The defect's levels aren't settled, since the perfect crystal itself gains by the distortion that the defect sets off.", "What follows is what came out all the same, and none of it is settled. Started from the distortion around one of the defect's states, the perfect supercell falls by 0.11 eV in PBEsol, and each state's energy may hold a gain of that kind. As the Fermi level rises through the gap, the defect's charge goes from +1 to 0, then −1, then −2, then −3. (+1/0) lies 1.00 eV above the valence-band top and 2.32 eV below the conduction-band bottom. (0/−1) lies 1.27 eV above the valence-band top and 2.05 eV below the conduction-band bottom. (−1/−2) lies 2.33 eV above the valence-band top and 0.98 eV below the conduction-band bottom. (−2/−3) lies 3.03 eV above the valence-band top and 0.28 eV below the conduction-band bottom.", "At a charge of −1, it has 6 O at 1.90 to 2.01 Å, where Ti had 6 O at 1.95 to 2.00 Å. At a charge of −2, with three unpaired electrons and 87% of the atoms' spin on one Co, it has 6 O at 2.03 to 2.13 Å, where Ti had 6 O at 1.95 to 2.00 Å. At a charge of 0, with one unpaired electron and 76% of the atoms' spin on one Co, it has 6 O at 1.87 to 2.02 Å, where Ti had 6 O at 1.95 to 2.00 Å. At a charge of +1, with two unpaired electrons and 65% of the atoms' spin on one Co, it has 6 O at 1.74 to 2.03 Å, where Ti had 6 O at 1.95 to 2.00 Å. At a charge of −3, with two unpaired electrons and 74% of the atoms' spin on one Co, it has 6 O at 2.03 to 2.18 Å, where Ti had 6 O at 1.95 to 2.00 Å.", "Formation energy, not settled: −0.08 eV with the Fermi level in mid-gap (−0.69 eV at the valence-band top and −3.01 eV at the conduction-band bottom), under the conditions of growth that favour the defect most, with chemical potentials, counted from the elements at 0 K, of −1.90 eV for Co and −8.64 eV for Ti, in equilibrium with solid BaCoO₃ from the Materials Project. Where the energy is below zero, the defect would form until it had moved the Fermi level.", "At a charge of 0 the defect can capture an electron from the conduction-band bottom, which frees 2.05 eV. Its luminescence isn't settled, since its levels aren't, so these numbers are only for information. The atoms then move, by 3.8 amu^½ Å in mass-weighted distance, and give 0.84 eV to phonons, so the emission peaks at 1.21 eV. Of that relaxation, 0.32 eV is the correction for the cell's size, mostly for the ions' polarisation beyond it. The motion and its forces are only those within the cell. By the forces that set off that motion, the phonons' mean energy is 63 meV, and so the Huang–Rhys factor is 13. That makes the band 0.54 eV wide at half its height in the cold, and 0.59 eV at 300 K. The two states' parabolas cross 0.44 eV up, which is the classical barrier to capture without light. Any error in HSE06's gap passes into these energies.", "Where Co has a partly filled d or f shell, its levels are less sure, since r²SCAN misplaces such a shell. That near the conduction-band bottom, and at so high a charge, (−2/−3) may not lie in the gap at all, given the error of the correction for the cell's size."]}, "run_times": {"this_property": ["Our DFT code, r²SCAN single point (30 atoms, 32 k-points): 21 s on 4 vCPUs (Intel Xeon Platinum 8488C).", "Our DFT code, HSE06 single point (30 atoms, 32 k-points): 66 s on 16 vCPUs (AMD EPYC).", "Our DFT code, r²SCAN single point with band energies (30 atoms, 75 k-points, bands at 4 k-points): 23 s on 4 vCPUs (Intel Xeon 6975P-C).", "Our DFT code, r²SCAN DFPT Γ-point phonons, permittivity and Born charges with their ground state (30 atoms, 50 k-points, further k-points of its own for the field's response): 1.8 min on 16 vCPUs (AMD EPYC).", "pydefect, finite-size charge corrections, 32 runs: 2 to 6 s each on 4 vCPUs, summing to 76 s.", "Its runs, timed or not, include those on the perfect crystal, and any on an element, but not those behind its hull of competing phases."]}}